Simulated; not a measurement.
{"formula": "CuInTe2", "space_group": "I-42d", "property": "the elastic constants, and the bulk, shear and Young's moduli", "method": {"name": "small strains, starting from the crystal as relaxed in MS2", "program": "VASP 6.6.1", "run_in": "MS2", "as_run": ["VASP strained the relaxed crystal, in MS2."], "in_general": "The cell is strained slightly along each independent direction, its atoms are relaxed, and the elastic constants are read from the stresses, in the ground state's own method and magnetic order. The moduli are Hill's means for a dense polycrystal at 0 K. They say how a perfect crystal gives at first, and nothing of when it yields or breaks. Our DFT code, VASP or ABINIT gives the forces and stresses, and our own scripts fit the constants to them. Outside our DFT code they also relax the atoms, and they correct VASP's stress for its cutoff."}, "notes": ["VASP strained the relaxed crystal, in MS2."], "structure": {"cell": {"a": 6.191, "c": 12.346}, "sites": [["Cu", "4a", 0, 0, 0], ["In", "4b", 0, 0, 0.5], ["Te", "8d", 0.2126, 0.25, 0.125]], "relaxed_in": "MS2", "starting_structure": "a measured one from the Crystallography Open Database"}, "values": {"bulk_modulus_in_GPa": 51, "shear_modulus_in_GPa": 21, "Young's_modulus_in_GPa": 56}, "notes_on_the_results": {"notes": ["Elastic constants in GPa (atoms relaxed under strains of about 1%, x along a and y in the plane of a and b): C₁₁ = 68.8, C₁₂ = 42.1, C₁₃ = 41.7, C₃₃ = 67.5, C₄₄ = 29.1, C₆₆ = 29.6.", "A polycrystal, by Hill's mean: bulk modulus 50.7 GPa, shear modulus 21.3 GPa, Young's modulus 56.1 GPa, Poisson's ratio 0.32."]}, "run_times": {"this_calculation": ["The learned potential PET-OMat, finite-difference Hessian to precondition DFT's relaxation, 4 runs (8 atoms): 10 to 11 s each on 4 vCPUs (AMD EPYC), summing to 42 s.", "VASP, MS2 relaxation in a fixed cell for the elastic constants, 4 runs (8 atoms, 11×11×11 k-mesh, 3 steps): 22 to 35 min each on 32 vCPUs, summing to 1.8 h.", "Together these used 58 vCPU-hours."]}}